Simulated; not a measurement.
{"formula": "Ba2Ga2Ge2P", "space_group": "C2/m", "property": "optical response and colour of a metal", "method": {"name": "r²SCAN", "program": "dft", "known_error": "In our tests on 21 metals, its reflectance near 633 nm missed the measured one by 4 percentage points in the median, but by 19 to 28 in copper, TiN and AuAl₂, and in an earlier test by 38 in VN."}, "notes": ["The spectrum is that of independent particles, without local fields or spin–orbit coupling. The free electrons' damping isn't calculated, but taken as 0.1 eV. The transitions between bands are smeared by 0.1 eV, and their lifetimes, which would smooth peaks and dips, are left out.", "A reflectance is a flat surface's at normal incidence, and the colour is that of its mirror reflection in daylight. They and ε are means over polarisations. The film is free-standing and has that mean ε, and the sunlight is AM1.5G. The sphere is far smaller than the wavelength, and a value for a range is a mean over photon energy. The dip is the lowest clear local minimum from 390 to 750 nm, and its place is only rough.", "The lowest plasmon is taken as the first energy at which ε₁ rises through zero with an ε₂ under 2, or under 5 if that zero is sharp. The strongest peak of energy loss can lie far higher. Over 8 eV ε₁ often grazes zero, so the plasmon can be many eV wide, and another zero could have counted. Its energy hasn't been tested against measurement."], "structure": {"cell": {"a": 10.796, "b": 4.928, "c": 8.459, "beta": 127.34}, "sites": [["Ba", "4i", 0.4285, 0, 0.1808], ["Ga", "4i", 0.2202, 0, 0.3525], ["Ge", "4i", 0.1484, 0, 0.5961], ["P", "2a", 0, 0, 0]], "relaxed_in": "r²SCAN", "starting_structure": "a calculated one from the Alexandria database"}, "values": {"unscreened_plasma_energy_of_free_electrons_eV": 2.98, "least_unscreened_plasma_energy_over_polarisations_eV": 1.28, "polarisation_of_plasmon_and_onset": "in the direction in which the crystal conducts best", "lowest_plasmon_eV": 11.97, "interband_onset_eV": null, "reflectance_percent": {"450 nm": 46, "550 nm": 48, "633 nm": 50, "650 nm": 50}, "permittivity_at_633_nm": {"ε1": 7.5, "ε2": 19}, "dip_in_reflectance": {"wavelength_nm": 480, "reflectance_percent": 46}, "interband_ε2": {"0.5 eV": 12, "0.75 eV": 18, "1 eV": 20, "1.25 eV": 20, "1.5 eV": 17, "2 eV": 19, "3 eV": 15, "5 eV": 7.8}, "colour_CIELAB": {"L*": 75, "a*": 1, "b*": 2, "C*": 2}, "sunlight_absorbed_by_an_opaque_piece_percent": 49, "daylight_through_a_10_nm_film_percent": 25, "width_of_hyperbolic_range_eV": 0.19, "absorption_of_a_small_sphere_in_water_um2_per_um3": {"400 to 700 nm": 14, "700 to 1350 nm": 4.3}, "mean_interband_ε2_from_800_to_2500_nm": 18}, "ground_state": {"method": "r²SCAN", "program": "dft", "energy_above_hull_meV_per_atom": 98, "magnetic_order": "none"}, "notes_on_the_results": {"notes": ["The free electrons' plasma energy is 2.98 eV (4.7 along b, 1.6 at 49° from c and 1.3 at 12° from a). The plasmon is given for light polarised in the direction in which the crystal conducts best. That polarisation's ε₁ first rises through zero at 2.55 eV, but with an ε₂ of 11 that is too damped to count as a plasmon. The lowest zero that is sharp, or has little loss, is the plasmon at 11.97 eV.", "Up to 8 eV, the mean ε₂ of the transitions between bands has a local peak of 20 at 1.2 eV. For light polarised in the direction in which the crystal conducts best, the ε₂ of the transitions between bands is already over 1 at 0.3 eV, the lowest energy that is looked at, so no onset is given. A clear window, in which it stays under 1 just above the plasmon, is looked for only where the plasmon lies under 5 eV.", "At 633 nm, by axis, ε is −1.0 + 12i along b, 8.4 + 19i at 7° from c and 15 + 26i nearly perpendicular to the bc plane. Depending on the polarisation, the reflectance runs from 47 to 54%, a contrast of 6 points by the unrounded values.", "The absorption of a small sphere of it in water has no strong, clear peak between 0.5 and 5 eV, but rises to 69 μm² per μm³ by 5 eV. The sphere's plasmon needs ε₁ near −3.5 and a small ε₂.", "From 0.3 eV, the lowest energy that is looked at, to 0.49 eV the crystal is hyperbolic: ε₁ is negative for one polarisation and positive for another, and in both larger in size than ε₂. The loss matters least at 0.35 eV, where ε is −125 + 65i along b and 13 + 6.9i at 25° from c. Its upper end is set by the negative ε₁, and just beyond it ε is −45 + 45i along b."]}, "run_times": {"this_property": ["r²SCAN single point with independent-particle optics (7 atoms, 375 k-points, 101 bands, k·p interpolation between the k-points): 2.9 min on 4 vCPUs (AMD EPYC)."]}}